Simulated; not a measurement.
{"formula": "Li5NiF8", "space_group": "Cmmm", "property": "band gap", "method": {"name": "HSE06, without phonons or spin–orbit coupling", "program": "dft", "known_error": "In our tests on 44 magnetic insulators of 3d metals, HSE06 missed the measured gap, mostly an edge of absorption, by 0.7 eV on average, and was usually too wide."}, "notes": ["The least direct gap is taken within one spin.", "HSE06's band edges were sought on its k-mesh, at points where the ground state's bands lie at or near their edges, and where its own levels pointed to a narrower gap. So a place that symmetry doesn't fix is usually taken from those bands, and is only rough.", "Excitations within a partly filled d shell can absorb light far below this gap.", "Coordinates of k are in the reciprocal axes of the conventional cell.", "The remaining notes are on the crystal's structure and ground state.", "r²SCAN+U can choose the wrong magnetic order, or give one to a crystal that really has none."], "caution": "The crystal's structure or ground state is in some doubt; see the notes after the results.", "structure": {"cell": {"a": 5.575, "b": 8.479, "c": 5.667}, "sites": [["Li", "2a", 0, 0, 0], ["Li", "8m", 0.25, 0.25, 0.2384], ["Ni", "2d", 0, 0, 0.5], ["F", "4i", 0, 0.2302, 0], ["F", "4j", 0, 0.2337, 0.5], ["F", "8o", 0.2252, 0, 0.2694]], "relaxed_in": "r²SCAN+U (U = 2.4 eV on Ni)", "starting_structure": "a calculated one, made by putting other elements into a structure from the Materials Project or the Crystallography Open Database and relaxing it with the learned potential PET-OMat"}, "values": {"band_gap_eV": 3.3, "gap_type": "indirect, but nearly direct", "valence_top_at": "near k = (0.35, 0, 0.5)", "conduction_bottom_at": "zone-boundary point k = (0.5, 0.5, 0.5)", "least_direct_gap_eV": 3.31, "least_direct_gap_at": "zone-boundary point k = (0.5, 0.5, 0.5)", "sizes_of_the_largest_moments_within_atomic_spheres_μB": {"Ni": 0.85}}, "ground_state": {"method": "r²SCAN+U", "program": "dft", "energy_above_hull_meV_per_atom": 26, "band_gap_eV": 1.4, "magnetic_order": "ferromagnetic", "kind_of_order_is_decided_in_this_method": false}, "notes_on_the_results": {"notes": ["Both edges belong to the majority spin.", "The remaining notes are on the crystal's structure and ground state.", "The magnetic order is undecided, since the lowest states are too close to rank with confidence.", "The gap depends on the order: in r²SCAN+U and on the same k-points, another state, with opposed spins and no net moment, has a gap that is 0.18 eV wider."]}, "run_times": {"this_property": ["HSE06 single point with band energies (14 atoms, 48 k-points, bands at 4 k-points, spin-polarised): 16 s on 16 vCPUs (Intel Xeon)."]}}